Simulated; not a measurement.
{"formula": "HfAu4Zn", "space_group": "C2/m", "property": "relaxed structure and formation energy", "method": {"name": "r²SCAN", "program": "our DFT code", "known_error": "On alloys and other crystals with few anions or none in our tests, it missed measured formation enthalpies by 0.05 eV per atom and volumes by 1.5% on average. Its competing phases and elements may have used any of our builds. Put on one zero, their energies agreed within 0.13 meV per atom in nine of ten, but about one magnetic run in fifty ended in another state."}, "notes": ["A learned potential took the relaxation's first steps, and DFT finished it. No distortion of lower symmetry was looked for, except any that an order of spins or orbitals brings, so the crystal may be unstable against one.", "The values with spin–orbit coupling rest on a further run, with no atom moved. All the others leave it out. In our tests on six compounds, our DFT code and VASP differed by 0.01 eV per atom on average in the coupling's effect on the formation energy.", "The hull is built from a list of measured and predicted phases of these elements, in the same method. Most of those were relaxed by a learned potential and then loosely by DFT, which in a few left the potential's cell as it was.", "In our tests the cohesive energies of 22 transition metals missed by 0.4 eV per atom on average, and a compound carries its elements' errors in proportion.", "The states at the Fermi level are averaged over about 0.1 eV.", "A label such as Au1 counts that element's sites, in the structure's order.", "The formation energy is relative to hcp Hf, fcc Au and hcp Zn.", "Our list of phases has no other structure of this formula, so none was compared."], "values": {"formation_energy_eV_per_atom": -0.403, "energy_above_hull_meV_per_atom": 11, "cohesive_energy_eV_per_atom": 3.99, "band_gap_eV": 0.0, "states_at_fermi_level_per_eV_per_atom": 0.29, "unenhanced_sommerfeld_coefficient_mJ_per_K2_per_mol_of_atoms": 0.68, "density_g_per_cm3": 16.35, "volume_Å3_per_atom": 17.46, "magnetic_order": "none", "formation_energy_with_spin_orbit_eV_per_atom": -0.422, "band_gap_with_spin_orbit_eV": 0.0, "states_at_fermi_level_with_spin_orbit_per_eV_per_atom": 0.29, "dimensions_of_bonding": 3, "is_polar": false, "nearest_neighbours_Å": {"Au–Zn": 2.71, "Au–Au": 2.84, "Hf–Au": 2.86}, "neighbours": {"Hf": "10 Au (4 at 2.86, 4 at 2.87 and 2 at 2.92 Å), 2 Zn at 3.36 Å and 2 Hf at 3.54 Å", "Au1": "6 Au at 2.84 to 3.23 Å, 2 Zn at 2.86 Å and 3 Hf (2 at 2.86 and 1 at 2.92 Å)", "Au2": "3 Zn (2 at 2.71 and 1 at 3.06 Å), 6 Au at 2.84 to 3.23 Å and 2 Hf at 2.87 Å", "Zn": "10 Au (4 at 2.71, 4 at 2.86 and 2 at 3.06 Å)"}, "shortest_distances_of_other_pairs_Å": {"Zn–Zn": 3.54}, "lowest_mixture_of_other_formulas": [{"formula": "HfAu3", "space_group": "Pmmn", "share_of_atoms": 0.667, "formation_energy_eV_per_atom": -0.505, "structure_is_from": "the Materials Project"}, {"formula": "AuZn", "space_group": "P2_13", "share_of_atoms": 0.333, "formation_energy_eV_per_atom": -0.232, "structure_is_by_analogy": true}], "energy_above_that_mixture_meV_per_atom": 11}, "structure": {"cell": {"a": 9.343, "b": 3.536, "c": 6.725, "beta": 109.4}, "sites": [["Hf", "2a", 0, 0, 0], ["Au", "4i", 0.3308, 0, 0.1723], ["Au", "4i", 0.3474, 0, 0.6603], ["Zn", "2c", 0, 0, 0.5]], "relaxed_in": "r²SCAN", "before_relaxation": {"source": "a calculated one from the Alexandria database", "space_group": "C2/m", "cell": {"a": 9.372, "b": 3.634, "c": 6.685, "beta": 108.84}, "sites": [["Hf", "2a", 0, 0, 0], ["Au", "4i", 0.3309, 0, 0.1706], ["Au", "4i", 0.3468, 0, 0.6619], ["Zn", "2c", 0, 0, 0.5]]}}, "notes_on_the_results": {"notes": ["The AuZn in the mixture lies 10 meV per atom below a measured form, which is in space group Pm-3m (COD 1510322).", "No lower state came from starting with parallel or opposed spins.", "Its electrons could fill whole bands, but these overlap the next by at least 1.73 eV."]}, "run_times": {"relaxation_and_ground_state": ["The learned potential PET-MAD, first guess at the structure, which DFT may not use (6 atoms): 18 s on 4 vCPUs (AMD EPYC).", "Our DFT code, r²SCAN single point, 6 runs (6 atoms): from 11 s (100 k-points, spin-polarised) to 24 s (972 k-points) on 4 vCPUs (AMD EPYC), summing to 1.7 min.", "Our DFT code, r²SCAN single point, 4 runs (12 atoms, 192 k-points, spin-polarised, light settings): 13 to 17 s each on 16 vCPUs (AMD EPYC), summing to 60 s.", "Our DFT code, r²SCAN relaxation, 2 runs (6 atoms): 11 s (450 k-points, 5 steps) and 19 s (972 k-points, 4 steps) on 16 vCPUs (AMD EPYC).", "Our DFT code, r²SCAN single point with band energies (6 atoms, 480 k-points, bands at 593 k-points): 15 s on 16 vCPUs (AMD EPYC).", "Our DFT code, r²SCAN single point with density of states (6 atoms, 192 k-points, 1,536-point k-mesh for the density of states): 12 s on 16 vCPUs (AMD EPYC).", "Our DFT code, r²SCAN+SOC single point with density of states (6 atoms, 192 k-points, 1,536-point k-mesh for the density of states): 18 s on 16 vCPUs (AMD EPYC).", "Together these used 44 vCPU-minutes."]}}